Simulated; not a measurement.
{"formula": "Ca3ZnO4", "space_group": "P4/mmm", "property": "refractive index and optical absorption", "method": {"name": "r²SCAN by independent particles, moved to HSE06's gap, without excitons, local fields, phonons or spin–orbit coupling", "program": "dft", "known_error": "In our tests on 54 crystals with direct gaps over 1.2 eV, it missed the refractive index measured below the gap by 3% on average, while Abbe numbers were about a quarter too high, and absorption near the edge was often only half the measured."}, "notes": ["The onsets share the error of HSE06's gap. In our tests on 31 oxides and halides of Zn, Cd, Ga, In, Ge, Sn or Sb, HSE06's gap was nearly always narrower than the measured one, by 0.55 eV on average.", "The remaining notes are on the crystal's structure and ground state.", "The gap in r²SCAN is typically 20 to 30% too narrow, by our tests."], "values": {"refractive_index_at_long_wavelengths": 1.91, "electronic_permittivity": 3.65, "refractive_index_at_589_nm": 1.95, "birefringence_at_long_wavelengths": 0.003, "birefringence_at_589_nm": 0.0, "abbe_number": 32, "onset_of_direct_absorption_at_1_per_μm_eV": 4.3, "onset_above_band_gap_eV": 0.32, "onset_of_direct_absorption_at_10_per_μm_eV": 4.87, "direct_absorption_at_589_nm_per_μm": 0, "efficiency_of_an_ideal_solar_cell_0.5_μm_thick_by_direct_absorption_percent": 0.0}, "structure": {"cell": {"a": 3.335, "c": 9.232}, "sites": [["Ca", "1a", 0, 0, 0], ["Ca", "2h", 0.5, 0.5, 0.263], ["Zn", "1b", 0, 0, 0.5], ["O", "1c", 0.5, 0.5, 0], ["O", "1d", 0.5, 0.5, 0.5], ["O", "2g", 0, 0, 0.2666]], "relaxed_in": "r²SCAN", "starting_structure": "a calculated one from the Alexandria database"}, "ground_state": {"method": "r²SCAN", "program": "dft", "energy_above_hull_meV_per_atom": 84, "magnetic_order": "none"}, "notes_on_the_results": {"notes": ["Every transition is moved up by 0.98 eV, which makes the least direct gap 4.28 eV, as in HSE06. The band gap in HSE06 is 3.97 eV, and without phonons nothing is absorbed between the two.", "The transition across r²SCAN's least direct gap, at Γ, is allowed: its Kane energy 2|p|²/m is 4.77 eV, as a mean over polarisations (4.2 across c and 5.9 along c). That is summed over the 3 transitions within about 0.03 eV of the lowest.", "The polarisations' onsets lie close together: their spread, from where one reaches 1 per μm to where all do, is 0.02 eV.", "Up to 11 eV, the mean ε₂, smoothed, has peaks of 3.7 at 7.5 eV and 4.1 at 8.9 eV."]}, "run_times": {"this_property": ["HSE06 single point with band energies (8 atoms, 50 k-points, bands at 6 k-points): 9 s on 16 vCPUs (AMD EPYC).", "r²SCAN single point with independent-particle optics, 2 runs (8 atoms, 144 k-points): 6 s (1 k-point for the optics, 28 empty bands) and 65 s (39 empty bands) on 4 vCPUs.", "Together these used 7.1 vCPU-minutes."]}}